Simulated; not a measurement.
{"step": "SiI* → I* + Si*", "face": "tetragonal MoSi₂(110)", "about": "Part of a network of reactions for the thermal atomic layer deposition of MoSi2 on itself. The slab was cut from the crystal at rev-vdW-DF2's lattice (a = 3.215, c = 7.867 Å), and is 6.8 Å thick, with its lowest 50% of atoms held and Mo and Si outermost. In rev-vdW-DF2 its surface energy is 8% above that of the lowest face that was tried, (112), at chemical potentials midway between those of the film's equilibria with its two neighbouring solids. In rev-vdW-DF2's tests of this slab with Cl, CO and an adatom, a finer k-mesh than the energies' moved an energy of adsorption by up to 0.005 eV (0.2%), a wider cell (where the site was the same) by 0.007 eV (0.3%), and more held layers by 0.04 eV (2.1%), where the percentages are of those energies' mean size. The film is taken to be this form of the crystal, though it may grow in another, or be amorphous.", "method": "Plane-wave PAW DFT in our DFT code. rev-vdW-DF2 made the structures and vibrations, from starts that learned potentials proposed, and r²SCAN+rVV10, optB88-vdW and RPBE are single points on those structures. optB88-vdW is close kin to rev-vdW-DF2, so their agreement shows little, and RPBE has no dispersion, so it binds large fragments too weakly. A star marks what is adsorbed. Each fragment is alone in its cell on a clean face, where a film that grows is crowded and rough. Energies are electronic, with no zero-point energy unless they say so. The slab is Mo28Si56, with its lowest 42 atoms held, in a cell of 1.25 nm² by 25 Å, with a dipole correction. Its k-mesh is 2×2 shifted for structures and 3×3 for energies, which are extrapolated from a Gaussian smearing of 0.2 eV. Each energy had a search for lower electronic states. rev-vdW-DF2's also tested for a magnet, and the other methods have spin only where it found one. Wavenumbers are with the slab held still, so by the reduced mass the stretch of a bond to one of its atoms is too low, by up to about half where that atom is much the lighter. Reactants and products are each at their lowest found, and apart, from runs that aren't among those timed here. Atoms count as bonded within 1.22 times the sum of their covalent radii plus 0.1 Å, and hollows of different stacking aren't told apart.", "search": "The learned potential PET-MAD began 18 scans and 40 guesses with the bonds half made, and refined the lowest, which it also tried at 24 other places. Another learned potential climbed from 32 copies of the lowest tops. DFT tried 1 of the lowest paths, and a lower one may exist. Moves between sites and conformers are taken to be faster than the step. One calculator jumped between all these structures, which is the likely cause of any warning on its trajectory's energy.", "known_errors": ["Against 15 barriers of small molecules on Ru, Rh, Ir and NiAl, derived from measurements (three are those of functionals that match molecular beams, one of them RPBE), the mean absolute error was 0.41 eV (46% of the mean size) in rev-vdW-DF2, 0.50 (55%) in r²SCAN+rVV10, 0.35 (39%) in optB88-vdW and 0.16 (18%) in RPBE. On average rev-vdW-DF2 put the 7 from the gas 0.56 eV (77%) too low, the 5 splittings on the surface 0.29 eV (31%) too low and the 3 recombinations 0.28 eV (22%) too high. In rev-vdW-DF2, 29 differences between them of over 0.2 eV (0.87 on average) were 58% off, and 86% had the right sign. So rev-vdW-DF2 missed our pass mark (0.2 eV and 25%, with differences under 50% off and 85% right in sign). RPBE met it. Trends between faces are barely tested. No measured case had a halogen, a precursor or a large ligand, or was on Mo or a silicide.", "A random 162 steps were searched again on PET-MAD alone, about three times as hard and from another seed. In rev-vdW-DF2 its top was over 0.1 eV lower (about 14% of a typical barrier) in 24, and that much higher in 11. Only 10 of the lower ones were converged saddles that lead to the products, and those were at most 0.5 eV lower.", "As a test of the program alone, VASP made r²SCAN+rVV10 single points on the same structures for 1099 steps of smaller fragments without spin. Its barriers differed from our DFT code's by a mean 0.004 eV (0.6% of their mean size), and by at most 0.03."], "outcome": "On the lowest proposed path DFT found no saddle, and its start relaxed straight to the products. The top is no stationary point: DFT relaxed it with its reacting coordinates held where PET-MAD's path was highest, and with springs on any other bond within the adsorbate that was about to part.", "top_above_the_reactants_eV": {"rev-vdW-DF2": 0.03, "r²SCAN+rVV10": -0.01, "optB88-vdW": 0.04, "RPBE": 0.08, "range": "0.09 eV, of values near zero (0.05 eV without RPBE)"}, "reaction_energy_eV": {"rev-vdW-DF2": -0.36, "r²SCAN+rVV10": -0.42, "optB88-vdW": -0.4, "RPBE": -0.36, "range": "0.06 eV, 16% of their mean size (0.06 eV without RPBE)", "signs": "agree"}, "rates": {"about": "By transition-state theory, at kT/h over the highest in free energy of the top and the two sides, with no tunnelling, diffusion or count of equivalent paths. Where two fragments meet, a constant is per site, and is to be multiplied by both coverages. The adsorbate's atoms vibrate harmonically on a rigid slab, with imaginary modes and those under 50 cm⁻¹ raised to that, which understates the entropy of what is loosely bound.", "°C": [200, 300, 400], "forward": {"rev-vdW-DF2_zero_point_change_to_the_top_eV": 0.0, "rev-vdW-DF2_prefactor_over_the_top_at_300_°C_per_s": "1.5e+12", "log10_rate_constant_per_s": {"rev-vdW-DF2": [11.9, 12.0, 12.0], "r²SCAN+rVV10": [12.3, 12.3, 12.2], "optB88-vdW": [11.8, 11.9, 11.9], "RPBE": [11.4, 11.5, 11.6], "range": [0.9, 0.8, 0.6], "range_without_RPBE": [0.5, 0.4, 0.3]}}, "backward": {"rev-vdW-DF2_zero_point_change_to_the_top_eV": -0.01, "rev-vdW-DF2_prefactor_over_the_top_at_300_°C_per_s": "1.7e+12", "log10_rate_constant_per_s": {"rev-vdW-DF2": [8.1, 8.8, 9.3], "r²SCAN+rVV10": [7.9, 8.7, 9.2], "optB88-vdW": [7.6, 8.4, 9.0], "RPBE": [7.6, 8.4, 9.0], "range": [0.5, 0.4, 0.3], "range_without_RPBE": [0.5, 0.4, 0.3]}}}, "in_rev-vdW-DF2": {"apart": {"SiI*": "Si to 2 Mo and 2 Si; I to 1 Mo", "I*": "I to 1 Mo", "Si*": "Si to 2 Mo and 2 Si"}, "along_the_path": {"top": {"eV_against_the_top_on_the_structures_mesh": 0.0, "parting_Si1–I2_Å": 3.83, "bonded": "Si to 2 Mo and 2 Si; I to 1 Mo and 2 Si"}, "after": {"eV_against_the_top_on_the_structures_mesh": -0.1, "parting_Si1–I2_Å": 3.59, "bonded": "Si to 2 Mo and 2 Si; I to 1 Mo and 1 Si"}}, "at_the_top": {"bonds_to_the_slab_Å": {"Si1–Si(s)": [2.29, 2.3], "Si1–Mo(s)": [2.77, 2.97], "I2–Si(s)": [2.79, 3.08], "I2–Mo(s)": [2.98]}, "bader_charge_e": -0.24, "bader_charges_e": {"Si1": 0.11, "I2": -0.34}, "work_function_eV": {"clean": 4.45, "with_it": 4.62}, "d_band_centre_of_the_bonded_atoms_when_clean_eV": -0.11, "largest_move_of_a_slab_atom_Å": 0.22, "wavenumbers_cm-1": "19 43 97 139 288 326", "structure_Å": "Si1 0.00 0.00 1.75; I2 -2.86 -2.45 2.43; Si(s) -0.62 1.39 0.03; Si(s) 0.37 -1.50 0.06; Mo(s) 1.99 0.72 -0.05; Mo(s) -2.25 -0.83 0.00; Si(s) -1.34 -3.37 -0.09; Si(s) -4.05 -2.77 -0.07"}}, "run_times": ["a search for a fragment's poses with the learned potential PET-MAD (86 atoms): 162 s on 16 vCPUs (AMD EPYC).", "a search for a step's saddles with the learned potential PET-MAD (86 atoms): 361 s on 16 vCPUs (Intel Xeon).", "rev-vdW-DF2 search for a saddle and its ends in our DFT code, with the learned potential PET-MAD choosing the steps, 2 runs (86 atoms): 628 to 707 s each on 16 vCPUs (Intel Xeon).", "rev-vdW-DF2 relaxation of a slab in our DFT code (84 atoms): 23 s on 16 vCPUs (AMD EPYC).", "rev-vdW-DF2 single point on a slab in our DFT code, with a search for lower electronic states, 3 runs (84 to 86 atoms): 23 to 313 s each on 16 vCPUs (AMD EPYC).", "r²SCAN+rVV10 single point on a slab in our DFT code, with a search for lower electronic states, 2 runs (84 to 86 atoms): 89 to 233 s each on 16 vCPUs (AMD EPYC, Intel Xeon).", "optB88-vdW single point on a slab in our DFT code, with a search for lower electronic states, 2 runs (84 to 86 atoms): 34 to 53 s each on 16 vCPUs (AMD EPYC, Intel Xeon).", "RPBE single point on a slab in our DFT code, with a search for lower electronic states, 2 runs (84 to 86 atoms): 37 s each on 16 vCPUs (AMD EPYC).", "searches for saddles and their ends with a learned potential, and not DFT (86 atoms): 6 s on one shared H100.", "rev-vdW-DF2 force constants of an adsorbate by finite differences in our DFT code (86 atoms): 150 s on 16 vCPUs (AMD EPYC)."]}